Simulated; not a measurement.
{"formula": "Hf2TlC", "space_group": "P6_3/mmc", "property": "Bader charges", "method": {"name": "r²SCAN, with Bader's analysis of the density", "program": "our DFT code", "known_error": "In our tests on over 100 crystals, our DFT code's and VASP's mean charges of an element differed by 0.01 e in the median, and by about 0.3 e at most, in perchlorates, where our DFT code's match a calculation with all the electrons."}, "notes": ["A Bader charge is not an oxidation state: in a salt it's usually smaller, and in an alloy it also counts how the atoms share the space.", "Our own script averages the atoms' charges, and gives any maximum of the density on a bond between two like atoms of a non-metal or metalloid to those atoms.", "Electrons between the atoms, as in an electride, count as an atom's unless the density has a maximum there.", "The values leave out spin–orbit coupling."], "structure": {"cell": {"a": 3.334, "c": 14.75}, "sites": [["Hf", "4f", "1/3", "2/3", 0.5818], ["Tl", "2c", "1/3", "2/3", 0.25], ["C", "2a", 0, 0, 0]], "relaxed_in": "r²SCAN", "starting_structure": "a calculated one from the Materials Project"}, "values": {"mean_charges_e": {"Hf": 1.67, "Tl": -1.0, "C": -2.33}, "mean_basin_volumes_Å3": {"Hf": 14.1, "Tl": 28.5, "C": 14.4}}, "ground_state": {"method": "r²SCAN", "program": "our DFT code", "energy_above_hull_meV_per_atom": 0, "magnetic_order": "none"}, "run_times": {"this_property": ["Our DFT code, r²SCAN single point with Bader charges (8 atoms, 900 k-points): 24 s on 4 vCPUs (AMD EPYC)."]}}